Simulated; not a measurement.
{"formula": "ZnIn2SnO6", "space_group": "R3", "property": "relaxed structure and formation energy", "method": {"name": "r²SCAN", "program": "dft", "known_error": "On oxides and halides in our tests, it missed measured formation enthalpies by 0.07 eV per atom and volumes by 1% on average. Its competing phases and elements may have used one too. Put on one zero, their energies agreed within 0.13 meV per atom in nine of ten, but about one magnetic run in fifty ended in another state."}, "notes": ["A learned potential took the relaxation's first steps, and DFT finished it. No distortion of lower symmetry was looked for, except any that an order of spins or orbitals brings, so the crystal may be unstable against one.", "The values with spin–orbit coupling rest on a further run, with no atom moved. All the others leave it out.", "The hull is built from a list of measured and predicted phases of these elements, in the same method. Most of those were relaxed by a learned potential and then loosely by DFT, which in a few left the potential's cell as it was.", "A label such as In1 counts that element's sites, in the structure's order.", "Our list of phases has no other structure of this formula, so none was compared.", "The gap of an oxide of Zn, Cd, In or tetravalent Sn in r²SCAN is often half the real one."], "values": {"formation_energy_eV_per_atom": -1.773, "energy_above_hull_meV_per_atom": 40, "cohesive_energy_eV_per_atom": 4.43, "band_gap_eV": 1.89, "gap_is_direct": false, "least_direct_gap_eV": 1.96, "density_g_per_cm3": 7.02, "volume_Å3_per_atom": 12.05, "magnetic_order": "none", "formation_energy_with_spin_orbit_eV_per_atom": -1.769, "band_gap_with_spin_orbit_eV": 1.89, "least_direct_gap_with_spin_orbit_eV": 1.95, "dimensions_of_bonding": 3, "is_polar": true, "nearest_neighbours_Å": {"Zn–O": 2.03, "Sn–O": 2.04, "In–O": 2.12}, "neighbours": {"Zn": "6 O (3 at 2.03 and 3 at 2.31 Å) [ZnO₆ octahedron, uneven bonds, angles 76 to 106°]", "In1": "6 O (3 at 2.13 and 3 at 2.24 Å) [InO₆ octahedron, angles 79 to 106°]", "In2": "6 O (3 at 2.12 and 3 at 2.26 Å) [InO₆ octahedron, angles 75 to 106°]", "Sn": "6 O (3 at 2.04 and 3 at 2.13 Å) [SnO₆ octahedron, angles 80 to 101°]", "O1": "1 Zn at 2.03 Å, 2 In at 2.13 and 2.26 Å and 1 Sn at 2.13 Å", "O2": "1 Sn at 2.04 Å, 2 In at 2.12 and 2.24 Å and 1 Zn at 2.31 Å"}, "shortest_distances_of_other_pairs_Å": {"In–Sn": 3.03, "Zn–In": 3.15, "Zn–Sn": 3.82, "In–In": 3.9}, "lowest_mixture_of_other_formulas": [{"formula": "In2O3", "space_group": "Ia-3", "share_of_atoms": 0.5, "formation_energy_eV_per_atom": -1.851, "structure_is_from": "the Materials Project"}, {"formula": "SnO2", "space_group": "P4_2/mnm", "share_of_atoms": 0.3, "formation_energy_eV_per_atom": -1.869, "structure_is_from": "the Materials Project"}, {"formula": "ZnO", "space_group": "P6_3mc", "share_of_atoms": 0.2, "formation_energy_eV_per_atom": -1.636, "structure_is_from": "the Materials Project"}], "energy_above_that_mixture_meV_per_atom": 40}, "structure": {"cell": {"a": 5.398, "c": 14.326}, "sites": [["Zn", "3a", 0, 0, 0], ["In", "3a", 0, 0, 0.2199], ["In", "3a", 0, 0, 0.7235], ["Sn", "3a", 0, 0, 0.5121], ["O", "9b", 0.012, 0.7118, 0.6112], ["O", "9b", 0.0198, 0.3137, 0.1135]], "relaxed_in": "r²SCAN", "before_relaxation": {"source": "a calculated one from the Alexandria database", "space_group": "R3", "cell": {"a": 5.475, "c": 14.548}, "sites": [["Zn", "3a", 0, 0, 0], ["In", "3a", 0, 0, 0.2208], ["In", "3a", 0, 0, 0.7248], ["Sn", "3a", 0, 0, 0.5133], ["O", "9b", 0.0104, 0.7113, 0.6128], ["O", "9b", 0.019, 0.3133, 0.115]]}}, "notes_on_the_results": {"notes": ["Through its 6 O, Zn shares a face with 1 In, edges with 3 In, and corners with 3 In and 6 Sn. Through its 6 O, In1 shares a face with 1 Zn, edges with 3 Sn, and corners with 3 Zn and 6 In (In–O–In 126 to 129°). Through its 6 O, In2 shares a face with 1 Sn, edges with 3 Zn, and corners with 6 In (In–O–In 126 to 129°) and 3 Sn. Through its 6 O, Sn shares a face with 1 In, edges with 3 In, and corners with 6 Zn and 3 In.", "The formation energy is relative to hcp Zn, tetragonal In, grey Sn and O₂ molecules.", "No moments survive from a start with parallel spins.", "The band gap is indirect, from a point near k = (0, 0, 0.65) to Γ. At their nearest, the two edges' k-points lie 0.29 Å⁻¹ apart. The least direct gap lies at Γ. Here k is in the reciprocal axes of the conventional cell."]}, "run_times": {"relaxation_and_ground_state": ["The learned potential PET-MAD, first guess at the structure, which DFT may not use (10 atoms): 13 s on 4 vCPUs (AMD EPYC).", "r²SCAN single point, 3 runs (10 atoms): from 7 s (4×4×4 k-mesh) to 11 s (7×7×7 k-mesh) on 4 vCPUs (Intel Xeon), summing to 28 s.", "r²SCAN relaxation (10 atoms, 98 k-points, 5 steps): 22 s on 4 vCPUs (Intel Xeon Platinum 8259CL).", "r²SCAN single point with band energies, 3 runs (10 atoms, 98 k-points): from 7 s (bands at 14 k-points) to 21 s (bands at 89 k-points) on 4 vCPUs (Intel Xeon), summing to 41 s.", "r²SCAN+SOC single point with band energies (10 atoms, 4×4×4 k-mesh, bands at 10 k-points): 27 s on 4 vCPUs (Intel Xeon Platinum 8259CL).", "Together these used 8.7 vCPU-minutes."]}}